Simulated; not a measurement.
{"formula": "SrZn5", "space_group": "Cmcm", "property": "optical response and colour of a metal", "method": {"name": "r²SCAN", "program": "dft", "known_error": "In our tests on 21 metals, its reflectance near 633 nm missed the measured one by 4 percentage points in the median, but by 19 to 28 in copper, TiN and AuAl₂, and in an earlier test by 38 in VN."}, "notes": ["The spectrum is that of independent particles, without local fields or spin–orbit coupling. The free electrons' damping isn't calculated, but taken as 0.1 eV. The transitions between bands are smeared by 0.1 eV, and their lifetimes, which would smooth peaks and dips, are left out.", "A reflectance is a flat surface's at normal incidence, and the colour is that of its mirror reflection in daylight. They and ε are means over polarisations. The film is free-standing and has that mean ε, and the sunlight is AM1.5G. The sphere is far smaller than the wavelength, and a value for a range is a mean over photon energy. The dip is the lowest clear local minimum from 390 to 750 nm, and its place is only rough.", "The lowest plasmon is taken as the first energy at which ε₁ rises through zero with an ε₂ under 2, or under 5 if that zero is sharp. The strongest peak of energy loss can lie far higher. Over 8 eV ε₁ often grazes zero, so the plasmon can be many eV wide, and another zero could have counted. Its energy hasn't been tested against measurement."], "values": {"unscreened_plasma_energy_of_free_electrons_eV": 4.61, "least_unscreened_plasma_energy_over_polarisations_eV": 4.25, "polarisation_of_plasmon_and_onset": "along b", "lowest_plasmon_eV": 11.26, "interband_onset_eV": null, "reflectance_percent": {"450 nm": 60, "550 nm": 63, "633 nm": 56, "650 nm": 55}, "permittivity_at_633_nm": {"ε1": 1.9, "ε2": 25}, "dip_in_reflectance": {"wavelength_nm": 660, "reflectance_percent": 55}, "interband_ε2": {"0.5 eV": 70, "0.75 eV": 39, "1 eV": 24, "1.25 eV": 24, "1.5 eV": 24, "2 eV": 26, "3 eV": 17, "5 eV": 3.7}, "colour_CIELAB": {"L*": 83, "a*": -5, "b*": 1, "C*": 5}, "sunlight_absorbed_by_an_opaque_piece_percent": 37, "daylight_through_a_10_nm_film_percent": 16, "width_of_hyperbolic_range_eV": 0.0, "absorption_of_a_small_sphere_in_water_um2_per_um3": {"400 to 700 nm": 12, "700 to 1350 nm": 5.6}, "mean_interband_ε2_from_800_to_2500_nm": 33}, "structure": {"cell": {"a": 10.337, "b": 8.344, "c": 5.203}, "sites": [["Sr", "4c", 0, 0.1761, 0.25], ["Zn", "4c", 0, 0.5751, 0.25], ["Zn", "8e", 0.2893, 0, 0], ["Zn", "8g", 0.1881, 0.7724, 0.25]], "relaxed_in": "r²SCAN", "starting_structure": "a calculated one from the Alexandria database"}, "ground_state": {"method": "r²SCAN", "program": "dft", "energy_above_hull_meV_per_atom": 0, "magnetic_order": "none"}, "notes_on_the_results": {"notes": ["The free electrons' plasma energy is 4.61 eV (4.2 along a, 4.8 along b and 4.7 along c). The plasmon is given for light polarised along b, where the crystal conducts best. That polarisation's ε₁ first rises through zero at 1.43 eV, but with an ε₂ of 21 that is too damped to count as a plasmon. The lowest zero that is sharp, or has little loss, is the plasmon at 11.26 eV.", "Up to 8 eV, the mean ε₂ of the transitions between bands has a local peak of 29 at 2.2 eV. For light polarised along b, the ε₂ of the transitions between bands is already over 1 at 0.3 eV, the lowest energy that is looked at, so no onset is given. A clear window, in which it stays under 1 just above the plasmon, is looked for only where the plasmon lies under 5 eV.", "At 633 nm, by axis, ε is 2.1 + 22i along a, 5.1 + 23i along b and −1.5 + 30i along c. Depending on the polarisation, it reflects 54% along a, 53% along b and 61% along c, a contrast of 8 points.", "The absorption of a small sphere of it in water has no strong, clear peak between 0.5 and 5 eV, but rises to 130 μm² per μm³ by 5 eV. The sphere's plasmon needs ε₁ near −3.5 and a small ε₂.", "From 1.15 eV to 2.17 eV, ε₁ is negative for one polarisation and positive for another. But to count as hyperbolic it has to be larger in size than ε₂ in both, and no such range is 0.05 eV wide. Within that stretch it comes nearest at 1.25 eV, where ε is −5.0 + 31i along a, −4.1 + 17i along b and 5.8 + 26i along c."]}, "run_times": {"this_property": ["r²SCAN single point with independent-particle optics (12 atoms, 288 k-points, 144-point k-mesh for the optics, 147 bands, k·p interpolation between the k-points): 2.1 min on 4 vCPUs (Intel Xeon)."]}}